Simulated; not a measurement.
{"conductor": "CoSi2 (fluorite)", "boundary": "Σ9 (221)[1-10] symmetric tilt boundary", "disorientation_deg": 38.9, "guest": "Ti in place of Co", "series": ["The resistance that guests add to the Σ9 (221)[1-10] symmetric tilt boundary of CoSi2 (fluorite)", "The resistance that Ti adds to conductors' grain boundaries"], "method": "Landauer transmission at zero bias between two semi-infinite perfect crystals, from plane-wave PAW DFT in our DFT code, in r²SCAN, PBEsol and LAK (the meta-GGA of Lebeda, Aschebrock and Kümmel), all on one structure. The junction's potential comes from a slab of 166 atoms, with about 15 Å or more of each crystal, k-points that span 38 Å or more, a Gaussian smearing of 0.1 eV and no search for lower electronic states. Each crystal's potential comes from a bulk run of its own. The plane waves fade out smoothly around 510 eV in r²SCAN, 390 eV in PBEsol and 570 eV in LAK. The conductance per area, G, is averaged over the electrons' energies at 300 K, with the atoms at rest, and is summed over 436 inequivalent k-points in r²SCAN, which the program refined. With G₁ and G₂ the perfect crystals' ballistic conductances, the specific resistance is 1/G − (1/G₁ + 1/G₂)/2, a formula that takes the arriving electrons' directions to be randomised. 1 fΩ m² is 10⁻¹⁵ Ω m². Those sizes and methods are of the cell with 2.36 guests per nm². The clean boundary has the same cutoffs, in its own repeat.", "structure_found_by": "The clean boundary is flat, ordered and at 0 K. 718 trials on interatomic potentials, ranked by the learned potential PET-MAD, proposed its forms, at the crystal's own composition. r²SCAN relaxed the best in a periodic bicrystal, whose boundaries are about 12 Å apart, and this is the lowest that ended soundly, or the simplest that ties with it. It was then set between two perfect crystals at r²SCAN's lattice, which were held at the offset of that bicrystal's grains, and r²SCAN relaxed the 19 Å between them again, in a slab with about 7 Å or more of each. At 0.79 guests per nm², a learned potential proposed the guest's sites, r²SCAN relaxed 4 of them, and the lowest sound one was taken. Each denser cell starts from that site in a smaller repeat, with no new search, so it needn't be the lowest form at its coverage, and whether it would form wasn't calculated. Every cell was relaxed as a bicrystal with guests at one of its two boundaries, whose grains could part and slide, and then between perfect crystals as the clean one was. The guests are an ordered array, and not a random one. The dilute guest had no moment over 0.1 μB, so no cell has spin.", "tests": "On 15 ordered grain boundaries in 11 conductors, 25 Å of each crystal in the slab changed the resistance by at most 0.5%. Relaxing a region about 10 Å thicker around each of those boundaries changed its resistance by at most 2%. As a second code, SIESTA with TBtrans repeated 200 of our smaller ordered boundaries in PBEsol, on the same structures and by the same formula. Of those, 95 had a guest, and 183 were drawn at random. It gave no result on 2 more. Our DFT code's whole resistance differed from SIESTA's by a median 1.3%, and by at most 20%. In seven null tests, in which the guest was the host's own atom in a shaken supercell, the resistance came within 1.5% of the clean boundary's, and our margin for a real change is twice that. Without the refined run, what the guests add in the main method moved by a median 0.2% of the clean boundary's resistance, and by at most 3%, in 51 cells of 19 cases. A null test at copper's coherent twin was then 3.6% off, so without that run the margin is 7% at a boundary that reflects under a tenth.", "lab_check": "We found no usable measurement of what a known amount of an impurity adds to a boundary's resistance. On elemental metals' clean boundaries this method missed its lab check, as in earlier studies, since real polycrystals resisted up to several times as much.", "the_dilute_site": {"about": "In r²SCAN, PBEsol and RPBE, on r²SCAN's structures, scaled to each method's lattice, at a fixed length and at 0 K. A negative energy favours the boundary over the guest's lowest such site in the bulk. That form was also relaxed in a larger cell, of 324 sites, and these energies count from there. In 20 tests, twice the area moved such an energy by about 0.04 eV on average (3 to 6% of the mean size), and by 0.2 eV at most. The lab check above isn't of these energies.", "sort": "in place of Co", "distance_from_the_boundary's_plane_A": 0.81, "segregation_energy_eV": {"r²SCAN": -2.04, "PBEsol": -2.19, "RPBE": -1.96}}, "by_coverage": [{"guests_per_nm2": 0.79, "guests'_spacing_along_their_rows_and_between_those_A": [11.3, 11.2], "doubts": ["Some of these results are doubtful; see the notes after them."], "results": {"r²SCAN": {"specific_resistance_fOhm_m2": 2.35, "conductance_per_fOhm_m2": 0.2791, "perfect_crystal's_ballistic_conductance_per_fOhm_m2": 0.812, "percent_of_channels_reflected": 65.6, "program's_estimate_of_the_k_sum's_error_in_the_conductance_percent": 0.6}, "PBEsol": {"specific_resistance_fOhm_m2": 2.23, "conductance_per_fOhm_m2": 0.2903, "perfect_crystal's_ballistic_conductance_per_fOhm_m2": 0.82, "percent_of_channels_reflected": 64.6, "program's_estimate_of_the_k_sum's_error_in_the_conductance_percent": 0.7}, "LAK": {"specific_resistance_fOhm_m2": 2.43, "conductance_per_fOhm_m2": 0.2722, "perfect_crystal's_ballistic_conductance_per_fOhm_m2": 0.806, "percent_of_channels_reflected": 66.2, "program's_estimate_of_the_k_sum's_error_in_the_conductance_percent": 0.5}}, "clean_boundary's_specific_resistance_fOhm_m2": {"r²SCAN": 1.98, "PBEsol": 1.9, "LAK": 2.05}, "added_resistance_fOhm_m2": {"r²SCAN": 0.37, "PBEsol": 0.33, "LAK": 0.38}, "added_as_percent_of_the_clean": {"r²SCAN": 19, "PBEsol": 17, "LAK": 18}, "agreement": "All 3 methods with a value have it raise the resistance, by 17% to 19%.", "in_r²SCAN": {"guest's_neighbours_within_1.25_times_its_shortest_bonds_A": {"Si": [2.53, 2.54, 2.56, 2.58, 2.59, 2.61, 2.67, 2.8, 2.83, 2.96], "Co": [2.71, 2.8, 2.86, 2.91, 2.95, 2.98]}, "widening_over_the_clean_boundary_A": -0.04, "grains'_slide_from_the_start_A": 0.18, "largest_change_in_a_distance_under_3.5_A_from_the_start_A": 0.26, "guest's_Bader_charge_e": 1.35}, "notes_on_the_results": {"doubts": ["In r²SCAN and PBEsol and LAK this cell or the clean one lacks the second, refined self-consistent run, so their difference is less sure."]}}, {"guests_per_nm2": 2.36, "guests'_spacing_along_their_rows_and_between_those_A": [3.8, 11.3], "doubts": ["Some of these results are doubtful; see the notes after them."], "results": {"r²SCAN": {"specific_resistance_fOhm_m2": 2.39, "conductance_per_fOhm_m2": 0.2761, "perfect_crystal's_ballistic_conductance_per_fOhm_m2": 0.812, "percent_of_channels_reflected": 66.0, "program's_estimate_of_the_k_sum's_error_in_the_conductance_percent": 0.6}, "PBEsol": {"specific_resistance_fOhm_m2": 2.29, "conductance_per_fOhm_m2": 0.2847, "perfect_crystal's_ballistic_conductance_per_fOhm_m2": 0.82, "percent_of_channels_reflected": 65.3, "program's_estimate_of_the_k_sum's_error_in_the_conductance_percent": 0.5}, "LAK": {"specific_resistance_fOhm_m2": 2.45, "conductance_per_fOhm_m2": 0.2709, "perfect_crystal's_ballistic_conductance_per_fOhm_m2": 0.806, "percent_of_channels_reflected": 66.4, "program's_estimate_of_the_k_sum's_error_in_the_conductance_percent": 0.5}}, "clean_boundary's_specific_resistance_fOhm_m2": {"r²SCAN": 1.98, "PBEsol": 1.9, "LAK": 2.05}, "added_resistance_fOhm_m2": {"r²SCAN": 0.41, "PBEsol": 0.4, "LAK": 0.4}, "added_as_percent_of_the_clean": {"r²SCAN": 21, "PBEsol": 21, "LAK": 19}, "agreement": "All 3 methods with a value have it raise the resistance, by 19% to 21%.", "in_r²SCAN": {"guest's_neighbours_within_1.25_times_its_shortest_bonds_A": {"Si": [2.55, 2.61, 2.62, 2.62, 2.63, 2.64, 2.67, 2.78, 2.78, 2.83], "Co": [2.76, 2.84, 2.85, 2.85, 2.9, 2.94]}, "widening_over_the_clean_boundary_A": -0.11, "grains'_slide_from_the_start_A": 0.45, "largest_change_in_a_distance_under_3.5_A_from_the_start_A": 0.96, "guest's_Bader_charge_e": 1.36}, "notes_on_the_results": {"doubts": ["From its start at the searched site the grains slid by 0.5 Å, and neighbours' distances changed by up to 1.0 Å. So the boundary has changed its form, and the added resistance includes that.", "In r²SCAN and PBEsol and LAK this cell or the clean one lacks the second, refined self-consistent run, so their difference is less sure."]}}], "the_boundary": {"about": "In r²SCAN, for the clean boundary in the periodic bicrystal. A bond joins unlike atoms within 2.88 Å. An atom is disturbed if its neighbours lie, as a root mean square, over a tenth of the shortest bond from their places in either grain.", "lattice_constants_A": [5.316, 5.316, 5.316], "energy_J_m2": 0.974, "excess_volume_A3_per_A2": 0.09, "repeat's_area_A2": 42.4, "the_boundary's_plane_is": "a glide plane", "disturbed_atoms_per_nm2": 51.9, "net_bonds_missing_per_nm2": 9.4, "shortest_distances_A": {"bicrystal": {"Co–Co": 2.78, "Co–Si": 2.17, "Si–Si": 2.36}, "bulk": {"Co–Co": 3.76, "Co–Si": 2.3, "Si–Si": 2.66}}}, "structure_at_2.36_guests_per_nm2": {"guest's_place_among_the_atoms_between_counted_from_0": 29, "repeat_in_the_plane_A": [[3.7587, 0.0, 0.0], [0.0, 11.276, 0.0]], "lower_crystal": {"fills_the_heights_below_A": 2.925, "vectors_A": [[-3.7587, 0.0, 0.0], [0.0, -11.276, 0.0], [1.8793, 3.1322, 0.8859]], "atoms_A": [["Co", 0.944, 1.885, -0.397], ["Si", 0.944, 1.259, 1.818], ["Si", 0.944, 0.006, 6.247]]}, "atoms_between_A": [["Co", 0.944, 3.14, 3.142], ["Si", 2.824, 1.885, 3.596], ["Si", 0.942, 7.521, 3.595], ["Co", 2.821, 6.259, 4.042], ["Si", 0.941, 5.008, 4.499], ["Si", 2.824, 10.671, 4.479], ["Co", 0.944, 9.421, 4.901], ["Si", 2.823, 8.161, 5.339], ["Si", 0.946, 2.51, 5.342], ["Co", 2.827, 1.272, 5.83], ["Si", 0.949, 0.003, 6.253], ["Si", 2.816, 5.645, 6.254], ["Co", 0.935, 4.352, 6.74], ["Si", 0.945, 8.799, 7.094], ["Si", 2.814, 3.106, 7.169], ["Co", 2.821, 7.565, 7.559], ["Si", 0.94, 6.309, 7.979], ["Si", 2.829, 0.637, 8.01], ["Co", 0.962, 10.658, 8.489], ["Si", 0.928, 3.725, 8.873], ["Si", 2.863, 9.401, 8.922], ["Co", 2.809, 2.431, 9.609], ["Si", 2.809, 6.993, 9.731], ["Si", 0.928, 1.172, 9.786], ["Co", 0.92, 5.685, 10.184], ["Si", 2.791, 4.568, 10.355], ["Si", 1.019, 9.924, 10.608], ["Co", 2.828, 8.769, 11.284], ["Si", 0.941, 7.557, 11.458], ["Ti", 0.864, 3.332, 11.62], ["Si", 2.716, 1.47, 11.71], ["Si", 3.568, 10.694, 12.385], ["Si", 2.723, 4.775, 12.742], ["Co", 0.845, 5.876, 12.909], ["Si", 2.729, 7.262, 13.237], ["Si", 0.817, 1.504, 13.49], ["Co", 2.699, 2.753, 13.705], ["Si", 2.537, 9.612, 14.243], ["Si", 0.812, 4.017, 14.315], ["Co", 0.685, 10.866, 14.548], ["Si", 0.774, 6.517, 15.104], ["Si", 2.603, 0.865, 15.154], ["Co", 2.644, 7.773, 15.484], ["Si", 0.737, 9.024, 15.993], ["Si", 2.654, 3.367, 16.015], ["Co", 0.771, 4.622, 16.447], ["Si", 0.733, 0.22, 16.852], ["Si", 2.649, 5.901, 16.869], ["Co", 2.615, 1.483, 17.309], ["Si", 2.628, 8.38, 17.734], ["Si", 0.743, 2.74, 17.786], ["Co", 0.75, 9.638, 18.191], ["Si", 2.628, 10.886, 18.654], ["Si", 0.756, 5.257, 18.653], ["Co", 2.634, 6.515, 19.085], ["Si", 0.753, 7.764, 19.527], ["Si", 2.627, 2.115, 19.532], ["Co", 0.748, 3.376, 19.985], ["Si", 2.628, 4.629, 20.412], ["Si", 0.751, 10.259, 20.416], ["Co", 2.63, 0.237, 20.864], ["Si", 0.75, 1.489, 21.3], ["Si", 2.631, 7.129, 21.306], ["Co", 0.751, 8.379, 21.748]], "upper_crystal": {"fills_the_heights_above_A": 21.97, "vectors_A": [[3.7587, 0.0, 0.0], [0.0, 11.276, 0.0], [-1.8793, -3.1322, 0.8859]], "atoms_A": [["Co", 0.751, 4.62, 16.433], ["Si", 0.751, 5.246, 18.648], ["Si", 0.751, 6.499, 23.077]]}}, "run_times": ["r²SCAN relaxation between two leads, in our DFT code (112 atoms): 14 s on one H200.", "r²SCAN relaxation of a bicrystal and its third vector, in our DFT code, 4 runs (84 to 252 atoms): 21 to 392 s each on 32 vCPUs (AMD EPYC, Intel Xeon).", "r²SCAN relaxation between two leads, in our DFT code, 2 runs (112 to 336 atoms): 218 to 1,013 s each on 32 vCPUs (AMD EPYC).", "r²SCAN transmission in our DFT code (498 atoms): 658 s on one H100.", "PBEsol transmission in our DFT code (498 atoms): 474 s on one H100.", "LAK transmission in our DFT code (498 atoms): 3,018 s on one H100.", "r²SCAN transmission in our DFT code, 2 runs (166 atoms): 601 to 1,062 s each on 32 vCPUs (AMD EPYC).", "PBEsol transmission in our DFT code, 2 runs (166 atoms): 868 to 3,588 s each on 32 vCPUs (AMD EPYC 9755, Intel Xeon).", "LAK transmission in our DFT code, 2 runs (166 atoms): 1,229 to 1,232 s each on 32 vCPUs (AMD EPYC, AMD EPYC 9755)."]}